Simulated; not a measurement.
{"formula": "Mn2Fe2NiIrGa2", "space_group": "P-4m2", "property": "Mössbauer parameters", "of": {"nucleus": "193Ir"}, "method": {"name": "r²SCAN", "program": "dft", "known_error": "These runs use the DFT code's usual PAW data, as the ground state did."}, "notes": ["The hyperfine field rests on the calculated magnetic order, leaves out its orbital and dipolar parts, which can be as large, and isn't given as a value. It has hardly been tested at this nucleus, and may be several times off.", "Spin–orbit coupling is left out, which can move the gradients at and beside Ir. In our tests it moved some heavy elements' by next to nothing, and Bi's in Bi₂Se₃ by over half.", "The gradients are those of the magnetic state, whose order, uneven filling of the orbitals or slight distortion can give a site a gradient or an asymmetry that the structure's symmetry forbids.", "The remaining notes are on the crystal's structure and ground state.", "r²SCAN puts the magnetic metals Cr, Fe and Co too low in energy beside many of their compounds, so one that has been made can seem unstable, most of all where that element is among its competing phases.", "r²SCAN can give a metal moments that are too large, or that the real one lacks, and can choose the wrong order."], "caution": "The crystal's structure or ground state is in some doubt; see the notes after the results.", "structure": {"cell": {"a": 4.05, "c": 6.165}, "sites": [["Mn", "2g", 0, 0.5, 0.2344], ["Fe", "1a", 0, 0, 0], ["Fe", "1c", 0.5, 0.5, 0.5], ["Ni", "1b", 0.5, 0.5, 0], ["Ir", "1d", 0, 0, 0.5], ["Ga", "2g", 0, 0.5, 0.7698]], "relaxed_in": "r²SCAN", "starting_structure": "a calculated one from the Open Quantum Materials Database"}, "values": {"sites": {"Ir": {"isomer_shift_mm_per_s": 0.1, "quadrupole_splitting_mm_per_s": -0.73, "Vzz_1e21_V_per_m2": -4.72, "asymmetry": 0.12, "Vzz_axis": "at right angles to c", "contact_hyperfine_field_T": null}}}, "ground_state": {"method": "r²SCAN", "program": "dft", "energy_above_hull_meV_per_atom": 92, "magnetic_order": "antiferromagnetic"}, "notes_on_the_results": {"notes": ["The parameters are for atoms at rest. Velocities are for the γ ray of 73 keV. The splitting has the sign of eQVzz, for the ground level's tabulated quadrupole moment Q of +751 mb (Stone, IAEA, INDC(NDS)-0833, 2021).", "At Ir the calculation gives a contact hyperfine field of size 25.9 T.", "By Löwdin's projections in the DFT code, Ir's d orbitals hold 8.14 electrons, and dxy + dx²−y² − (dxz + dyz)/2 − dz² is −0.03, with z along the axis of Vzz. These counts move charge from anions to cations, so they compare only between sites with like neighbours, and to about 0.03 electron. A positive imbalance makes Vzz more positive, but uneven p orbitals, which aren't counted, often outweigh it.", "The isomer shift is against Ir metal, from the density at the nucleus by a straight line that is fitted to the measured shifts of 7 sites. So few sites make the known error itself unsure, and five of them are complex ions, which we calculated in salts of our own choice.", "The remaining notes are on the crystal's structure and ground state.", "In its magnetic order, a distortion strains the crystal by up to 0.4% and shifts atoms by up to 0.03 Å, which is averaged out in the structure that is given."]}, "run_times": {"this_property": ["r²SCAN single point with electric field gradients (16 atoms, 968 k-points, spin-polarised): 3.3 min on 16 vCPUs (Intel Xeon).", "r²SCAN single point with electric field gradients on a coarser k-mesh as a check (16 atoms, 432 k-points, spin-polarised): 3.1 min on 16 vCPUs (Intel Xeon).", "r²SCAN single point (16 atoms, 432 k-points, spin-polarised): 2.1 min on 16 vCPUs (Intel Xeon).", "Together these used 2.3 vCPU-hours."]}}